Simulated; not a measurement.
{"formula": "Zr2TaGe2", "space_group": "P4/mbm", "property": "plasma frequency and Fermi velocity", "method": {"name": "r²SCAN", "program": "The DFT code and BoltzTraP2 26.3.1", "known_error": "In our tests on 28 metals, its plasma frequencies missed the measured ones by 13% in the median and were mostly too high, most of all in the magnets Fe and FeSn, at 1.7 and 2.6 times the measured."}, "notes": ["BoltzTraP2 interpolated the bands from 120 irreducible k-points. The sums over the Fermi surface are at 300 K, without spin–orbit coupling. The plasma frequency is Drude's, unscreened. All electrons are taken to have one mean free path λ, which isn't calculated. Correlations that make electrons heavier are left out."], "structure": {"cell": {"a": 6.967, "c": 3.783}, "sites": [["Zr", "4g", 0.1731, 0.6731, 0], ["Ta", "2b", 0, 0, 0.5], ["Ge", "4h", 0.3696, 0.8696, 0.5]], "relaxed_in": "r²SCAN", "starting_structure": "a calculated one from the Alexandria database"}, "values": {"plasma_frequency_eV": 3.45, "rms_fermi_velocity_1e5_m_per_s": 4.91, "resistivity_times_mean_free_path_1e-16_ohm_m2": 21.0, "lowest_plasma_frequency_eV": 3.26, "highest_plasma_frequency_eV": 3.55, "resistivity_times_mean_free_path_along_best_axis_1e-16_ohm_m2": 20.1, "resistivity_times_mean_free_path_along_worst_axis_1e-16_ohm_m2": 22.9}, "ground_state": {"method": "r²SCAN", "program": "dft", "energy_above_hull_meV_per_atom": 19, "magnetic_order": "none"}, "notes_on_the_results": {"notes": ["The plasma frequency is 3.55 eV in the ab plane and 3.26 along c, with a root mean square of 3.45. On their own k-mesh, these sums have 0.35 states per eV and atom at the Fermi level.", "The resistivity times λ is 20.1 × 10⁻¹⁶ Ω m² in the ab plane and 22.9 along c, with a harmonic mean of 21.0."]}, "run_times": {"this_property": ["r²SCAN single point with band energies (10 atoms, 224 k-points, bands at 54 k-points): 22 s on 4 vCPUs (AMD EPYC).", "r²SCAN single point with band energies, 2 runs (10 atoms, 224 k-points): 9 s (bands at 120 k-points) and 13 s (bands at 320 k-points) on 16 vCPUs (AMD EPYC).", "BoltzTraP2, band interpolation and Boltzmann transport, 2 runs (10 atoms): 3 s (6 bands, 54 irreducible k-points) and 3 s (7 bands, 120 irreducible k-points) on 4 vCPUs (AMD EPYC).", "Together these used 7.7 vCPU-minutes."]}}